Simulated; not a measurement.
{"formula": "CsAg2AuTe2", "space_group": "C2/m", "property": "Mössbauer parameters", "of": {"nucleus": "197Au"}, "method": {"name": "r²SCAN+rVV10", "program": "dft", "known_error": "Those of linear gold(I) were 11 to 38% too small, and those of square-planar gold(III) up to 1.9 mm/s off, most of all where the measured one is near zero."}, "notes": ["Spin–orbit coupling is left out, which can move the gradients at and beside Au and Te. In our tests it moved some heavy elements' by next to nothing, and Bi's in Bi₂Se₃ by over half.", "The remaining notes are on the crystal's structure and ground state.", "r²SCAN+rVV10 puts Cu's and Ag's filled d levels too high, so such a compound's gap is typically 0.6 to 1.1 eV too narrow, and can close.", "With spin–orbit coupling a gap in r²SCAN+rVV10 is usually too narrow, so it needn't be nearer the real one than the gap without."], "caution": "The crystal's structure or ground state is in some doubt; see the notes after the results.", "structure": {"cell": {"a": 17.271, "b": 4.673, "c": 9.542, "beta": 112.33}, "sites": [["Cs", "4i", 0.1296, 0, 0.0491], ["Ag", "4i", 0.0884, 0, 0.4145], ["Ag", "4i", 0.4049, 0, 0.3967], ["Au", "4i", 0.305, 0, 0.5833], ["Te", "4i", 0.1972, 0, 0.7186], ["Te", "4i", 0.4797, 0, 0.7494]], "relaxed_in": "r²SCAN+rVV10", "starting_structure": "a calculated one, made by putting other elements into a structure from the Materials Project or the Crystallography Open Database and relaxing it with the learned potential PET-OMat"}, "values": {"sites": {"Au": {"isomer_shift_mm_per_s": null, "quadrupole_splitting_mm_per_s": -2.46, "Vzz_1e21_V_per_m2": -23.1, "asymmetry": 0.16, "Vzz_axis": "along a"}}}, "ground_state": {"method": "r²SCAN+rVV10", "program": "dft", "energy_above_hull_meV_per_atom": 34, "magnetic_order": "none"}, "notes_on_the_results": {"notes": ["The parameters are for atoms at rest. Velocities are for the γ ray of 77.3 keV. The splitting has the sign of eQVzz, for the ground level's tabulated quadrupole moment Q of +547 mb (Stone, IAEA, INDC(NDS)-0833, 2021).", "At Au the isomer shift comes out as −0.14 mm/s.", "By Löwdin's projections in the DFT code, Au's d orbitals hold 9.79 electrons, and dxy + dx²−y² − (dxz + dyz)/2 − dz² is +0.07, with z along the axis of Vzz. These counts move charge from anions to cations, so they compare only between sites with like neighbours, and to about 0.03 electron. A positive imbalance makes Vzz more positive, but uneven p orbitals, which aren't counted, often outweigh it.", "The isomer shift is against a source in Pt, from the density at the nucleus by a straight line that is fitted to the measured shifts of 12 sites. It misses those by nearly a fifth of their range, so the shift isn't given as a value.", "The remaining notes are on the crystal's structure and ground state.", "The crystal's relaxation moved far from the starting structure."]}, "run_times": {"this_property": ["r²SCAN+rVV10 single point with electric field gradients (12 atoms, 108 k-points): 53 s on 4 vCPUs (Intel Xeon).", "r²SCAN+rVV10 single point (12 atoms, 108 k-points): 30 s on 16 vCPUs (Intel Xeon).", "Together these used 12 vCPU-minutes."]}}